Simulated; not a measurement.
{"formula": "LaFe4Sb12", "space_group": "Im-3", "property": "sound speeds, the Debye temperature, and rough estimates of the thermal conductivity", "method": {"name": "Christoffel's equation for sound, starting from the crystal as relaxed in r²SCAN+D3", "program": "dft", "run_in": "r²SCAN+D3", "by_quantity": ["Debye temperature, longitudinal speed of sound, transverse speed of sound: r²SCAN+D3, from the elastic constants"], "in_general": "The elastic constants, from strained cells in the ground state's own method, give the speeds and the Debye temperature. Cahill's model gives the conductivity of a glass, and Slack's formula a rough one for the crystal, with no scattering calculated and the anharmonicity guessed from Poisson's ratio. In our test on 51 measured crystals, with r²SCAN's elastic constants, Slack's was typically off by a factor of 2.6, either way. The ground state's own program gives the stresses. Our own scripts fit the elastic constants to them, and apply the published formulas."}, "structure": {"cell": {"a": 9.108}, "sites": [["La", "2a", 0, 0, 0], ["Fe", "8c", 0.25, 0.25, 0.25], ["Sb", "24g", 0, 0.1616, 0.3365]], "relaxed_in": "r²SCAN+D3", "starting_structure": "a calculated one from the Materials Project"}, "values": {"longitudinal_sound_speed_of_a_polycrystal_in_km/s": 4.68, "shear_sound_speed_of_a_polycrystal_in_km/s": 2.9, "Debye_mean_of_the_sound_speeds_in_km/s": 3.18, "highest_sound_speed_in_any_direction_in_km/s": 5.06, "lowest_sound_speed_in_any_direction_in_km/s": 2.64, "acoustic_impedance_of_a_polycrystal_in_MRayl": 37.5, "Debye_temperature_from_the_elastic_constants_in_K": 337, "least_lattice_thermal_conductivity_at_300_K_by_Cahill's_model_in_W/(m_K)": 0.69, "lattice_thermal_conductivity_at_300_K_by_Slack's_formula_in_W/(m_K)": null}, "notes_on_the_results": {"notes": ["Sound, from the elastic constants by the DFT code's r²SCAN+D3: in a polycrystal 4.68 km/s lengthwise and 2.90 in shear, from a bulk modulus of 85.6 GPa, a shear modulus of 67.6 GPa and a density of 8.01 g/cm³. Its acoustic impedance is 37.5 MRayl.", "The three waves' speeds in km/s are 5.06, 2.64 and 2.64 along a. Over all directions they range from 2.64 to 5.06.", "Debye temperature: 337 K, from a mean speed of 3.18 km/s, which is over the single crystal's directions and weights the slowest waves most.", "Cahill's model gives 0.69 W/(m K) at 300 K for the conductivity that its lattice would have as a glass, which is roughly the least that it could have.", "In r²SCAN+D3 it is a metal, whose electrons carry and scatter heat, so Slack's estimate is left out."]}, "run_times": {"this_calculation": ["r²SCAN+D3 relaxation in a fixed cell for the elastic constants, 2 runs (34 atoms, 7×7×7 k-mesh, spin-polarised, 6 steps): 16 to 24 min each on 32 vCPUs (AMD EPYC).", "r²SCAN+D3 relaxation in a fixed cell for the elastic constants (34 atoms, 7×7×7 k-mesh, spin-polarised, 3 steps): 4.1 min on 16 vCPUs (AMD EPYC).", "Together these used 22 vCPU-hours."]}}